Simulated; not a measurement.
{"series": "Responses to fields and strains: Al0.75Sc0.25N with 4 X on cation sites, in a cell of 48 formula units, stress-free", "what_changes": "the element X", "about": "These values are gathered from the members' own records, and the series may have further members that aren't given here. A pair of members is compared in the methods that have both. The methods disagree on it if two put it in opposite orders, each by more than any stated margin, and it's otherwise too close to tell if one is within that margin. Signs are counted likewise. A percentage is null where the mean size is within the margin. Agreement between methods doesn't show that they're right.", "quantities": [{"quantity": "the wurtzite phase's static permittivity along c", "methods_and_checks": ["DFT, for one domain at 0 K, from structures that the learned potential PET-MAD proposed. Each functional has its own relaxations. Against measurements, the static permittivity of stress-free cells in r²SCAN+rVV10 had errors of −35 to +15% (9 values) in AlN and its alloys."], "members": [{"member": "B", "r²SCAN+rVV10": 12.14, "r²SCAN": 12.16, "PBEsol": 13.02, "LDA": 12.81, "HSE06": 11.99}, {"member": "Y", "r²SCAN+rVV10": 13.29, "r²SCAN": 13.32, "PBEsol": 14.24, "LDA": 14.0, "HSE06": 13.17}, {"member": "La", "r²SCAN+rVV10": 14.72, "r²SCAN": 14.78, "PBEsol": 15.78, "LDA": 15.56, "HSE06": 14.46}, {"member": "Lu", "r²SCAN+rVV10": 12.94, "r²SCAN": 12.95, "PBEsol": 13.86, "LDA": 13.65, "HSE06": 12.85}, {"member": "Gd", "r²SCAN+rVV10": 13.34, "r²SCAN": 13.37, "PBEsol": 14.26, "LDA": 14.03, "HSE06": 13.22}, {"member": "In", "r²SCAN+rVV10": 12.09, "r²SCAN": 12.12, "PBEsol": 12.87, "LDA": 12.6, "HSE06": 11.93}, {"member": "Ga", "r²SCAN+rVV10": 11.97, "r²SCAN": 11.99, "PBEsol": 12.76, "LDA": 12.51, "HSE06": 11.84}], "agreement": {"margin": 0.05, "all methods": {"on_each_member's_sign": {"agree": 7, "disagree": 0}, "on_each_pair's_order": {"agree": 19, "disagree": 0, "too_close_to_tell": 2}}, "r²SCAN against r²SCAN+rVV10": {"on_each_member's_sign": {"agree": 7, "disagree": 0}, "on_each_pair's_order": {"agree": 19, "disagree": 0, "too_close_to_tell": 2}, "mean_difference": 0.0286, "mean_absolute_difference_as_percent_of_the_mean_size": 0.2, "mean_absolute_difference_in_changes_between_members_as_percent_of_their_mean_size": 1.5}, "PBEsol against r²SCAN+rVV10": {"on_each_member's_sign": {"agree": 7, "disagree": 0}, "on_each_pair's_order": {"agree": 19, "disagree": 0, "too_close_to_tell": 2}, "mean_difference": 0.9, "mean_absolute_difference_as_percent_of_the_mean_size": 7.0, "mean_absolute_difference_in_changes_between_members_as_percent_of_their_mean_size": 10.1}, "LDA against r²SCAN+rVV10": {"on_each_member's_sign": {"agree": 7, "disagree": 0}, "on_each_pair's_order": {"agree": 19, "disagree": 0, "too_close_to_tell": 2}, "mean_difference": 0.667, "mean_absolute_difference_as_percent_of_the_mean_size": 5.2, "mean_absolute_difference_in_changes_between_members_as_percent_of_their_mean_size": 11.5}, "HSE06 against r²SCAN+rVV10": {"on_each_member's_sign": {"agree": 7, "disagree": 0}, "on_each_pair's_order": {"agree": 19, "disagree": 0, "too_close_to_tell": 2}, "mean_difference": -0.147, "mean_absolute_difference_as_percent_of_the_mean_size": 1.1, "mean_absolute_difference_in_changes_between_members_as_percent_of_their_mean_size": 5.2}}}, {"quantity": "the wurtzite phase's e33, in C/m²", "methods_and_checks": ["DFT, for one domain at 0 K, from structures that the learned potential PET-MAD proposed. Each functional has its own relaxations. Against measurements, the constants e of stress-free cells in r²SCAN+rVV10 had errors of −13 to +24% (14 values) in AlN and its alloys."], "members": [{"member": "B", "r²SCAN+rVV10": 2.25, "r²SCAN": 2.15, "PBEsol": 2.38, "LDA": 2.52, "HSE06": 2.24}, {"member": "Y", "r²SCAN+rVV10": 2.38, "r²SCAN": 2.3, "PBEsol": 2.53, "LDA": 2.65, "HSE06": 2.4}, {"member": "La", "r²SCAN+rVV10": 2.26, "r²SCAN": 2.2, "PBEsol": 2.44, "LDA": 2.54, "HSE06": 2.29}, {"member": "Lu", "r²SCAN+rVV10": 2.4, "r²SCAN": 2.32, "PBEsol": 2.55, "LDA": 2.68, "HSE06": 2.42}, {"member": "Gd", "r²SCAN+rVV10": 2.31, "r²SCAN": 2.23, "PBEsol": 2.45, "LDA": 2.57, "HSE06": 2.32}, {"member": "In", "r²SCAN+rVV10": 2.07, "r²SCAN": 1.99, "PBEsol": 2.14, "LDA": 2.25, "HSE06": 2.07}, {"member": "Ga", "r²SCAN+rVV10": 2.12, "r²SCAN": 2.05, "PBEsol": 2.21, "LDA": 2.33, "HSE06": 2.13}], "agreement": {"margin": 0.015, "all methods": {"on_each_member's_sign": {"agree": 7, "disagree": 0}, "on_each_pair's_order": {"agree": 19, "disagree": 0, "too_close_to_tell": 2}}, "r²SCAN against r²SCAN+rVV10": {"on_each_member's_sign": {"agree": 7, "disagree": 0}, "on_each_pair's_order": {"agree": 20, "disagree": 0, "too_close_to_tell": 1}, "mean_difference": -0.0786, "mean_absolute_difference_as_percent_of_the_mean_size": 3.5, "mean_absolute_difference_in_changes_between_members_as_percent_of_their_mean_size": 8.9}, "PBEsol against r²SCAN+rVV10": {"on_each_member's_sign": {"agree": 7, "disagree": 0}, "on_each_pair's_order": {"agree": 19, "disagree": 0, "too_close_to_tell": 2}, "mean_difference": 0.13, "mean_absolute_difference_as_percent_of_the_mean_size": 5.8, "mean_absolute_difference_in_changes_between_members_as_percent_of_their_mean_size": 29.9}, "LDA against r²SCAN+rVV10": {"on_each_member's_sign": {"agree": 7, "disagree": 0}, "on_each_pair's_order": {"agree": 20, "disagree": 0, "too_close_to_tell": 1}, "mean_difference": 0.25, "mean_absolute_difference_as_percent_of_the_mean_size": 11.1, "mean_absolute_difference_in_changes_between_members_as_percent_of_their_mean_size": 28.7}, "HSE06 against r²SCAN+rVV10": {"on_each_member's_sign": {"agree": 7, "disagree": 0}, "on_each_pair's_order": {"agree": 20, "disagree": 0, "too_close_to_tell": 1}, "mean_difference": 0.0114, "mean_absolute_difference_as_percent_of_the_mean_size": 0.6, "mean_absolute_difference_in_changes_between_members_as_percent_of_their_mean_size": 10.8}}}, {"quantity": "the wurtzite phase's d33 with its plane clamped, in pm/V", "methods_and_checks": ["DFT, for one domain at 0 K, from structures that the learned potential PET-MAD proposed. Each functional has its own relaxations. Against measurements, the constants d of stress-free cells in r²SCAN+rVV10 had errors of −22 to +28% (9 values) in AlN and its alloys."], "members": [{"member": "B", "r²SCAN+rVV10": 9.18, "r²SCAN": 8.68, "PBEsol": 10.81, "LDA": 11.27, "HSE06": 9.18}, {"member": "Y", "r²SCAN+rVV10": 10.62, "r²SCAN": 10.24, "PBEsol": 12.61, "LDA": 12.72, "HSE06": 10.86}, {"member": "La", "r²SCAN+rVV10": 9.66, "r²SCAN": 9.45, "PBEsol": 11.58, "LDA": 11.49, "HSE06": 9.95}, {"member": "Lu", "r²SCAN+rVV10": 10.82, "r²SCAN": 10.37, "PBEsol": 12.83, "LDA": 13.1, "HSE06": 10.99}, {"member": "Gd", "r²SCAN+rVV10": 10.09, "r²SCAN": 9.74, "PBEsol": 11.94, "LDA": 12.04, "HSE06": 10.31}, {"member": "In", "r²SCAN+rVV10": 8.26, "r²SCAN": 7.92, "PBEsol": 9.3, "LDA": 9.45, "HSE06": 8.28}, {"member": "Ga", "r²SCAN+rVV10": 8.32, "r²SCAN": 7.96, "PBEsol": 9.51, "LDA": 9.72, "HSE06": 8.4}], "agreement": {"margin": 0.05, "all methods": {"on_each_member's_sign": {"agree": 7, "disagree": 0}, "on_each_pair's_order": {"agree": 20, "disagree": 0, "too_close_to_tell": 1}}, "r²SCAN against r²SCAN+rVV10": {"on_each_member's_sign": {"agree": 7, "disagree": 0}, "on_each_pair's_order": {"agree": 20, "disagree": 0, "too_close_to_tell": 1}, "mean_difference": -0.37, "mean_absolute_difference_as_percent_of_the_mean_size": 3.9, "mean_absolute_difference_in_changes_between_members_as_percent_of_their_mean_size": 8.5}, "PBEsol against r²SCAN+rVV10": {"on_each_member's_sign": {"agree": 7, "disagree": 0}, "on_each_pair's_order": {"agree": 21, "disagree": 0}, "mean_difference": 1.66, "mean_absolute_difference_as_percent_of_the_mean_size": 17.4, "mean_absolute_difference_in_changes_between_members_as_percent_of_their_mean_size": 36.4}, "LDA against r²SCAN+rVV10": {"on_each_member's_sign": {"agree": 7, "disagree": 0}, "on_each_pair's_order": {"agree": 21, "disagree": 0}, "mean_difference": 1.83, "mean_absolute_difference_as_percent_of_the_mean_size": 19.2, "mean_absolute_difference_in_changes_between_members_as_percent_of_their_mean_size": 37.4}, "HSE06 against r²SCAN+rVV10": {"on_each_member's_sign": {"agree": 7, "disagree": 0}, "on_each_pair's_order": {"agree": 21, "disagree": 0}, "mean_difference": 0.146, "mean_absolute_difference_as_percent_of_the_mean_size": 1.5, "mean_absolute_difference_in_changes_between_members_as_percent_of_their_mean_size": 11.0}}}, {"quantity": "the wurtzite phase's thickness coupling kt², in %", "methods_and_checks": ["DFT, for one domain at 0 K, from structures that the learned potential PET-MAD proposed. Each functional has its own relaxations. Against measurements, the coupling of stress-free cells in r²SCAN+rVV10 had errors of −4 to +94% (7 values) in AlN and its alloys."], "members": [{"member": "B", "r²SCAN+rVV10": 16.1, "r²SCAN": 14.8, "PBEsol": 18.2, "LDA": 20.0, "HSE06": 16.2}, {"member": "Y", "r²SCAN+rVV10": 17.7, "r²SCAN": 16.7, "PBEsol": 20.2, "LDA": 21.4, "HSE06": 18.3}, {"member": "La", "r²SCAN+rVV10": 14.4, "r²SCAN": 13.7, "PBEsol": 16.8, "LDA": 17.5, "HSE06": 15.1}, {"member": "Lu", "r²SCAN+rVV10": 18.5, "r²SCAN": 17.4, "PBEsol": 21.0, "LDA": 22.5, "HSE06": 18.9}, {"member": "Gd", "r²SCAN+rVV10": 16.5, "r²SCAN": 15.5, "PBEsol": 18.8, "LDA": 19.9, "HSE06": 17.0}, {"member": "In", "r²SCAN+rVV10": 13.8, "r²SCAN": 12.8, "PBEsol": 14.9, "LDA": 16.0, "HSE06": 13.9}, {"member": "Ga", "r²SCAN+rVV10": 14.3, "r²SCAN": 13.3, "PBEsol": 15.7, "LDA": 17.0, "HSE06": 14.6}], "agreement": {"margin": 0.15, "all methods": {"on_each_member's_sign": {"agree": 7, "disagree": 0}, "on_each_pair's_order": {"agree": 19, "disagree": 0, "too_close_to_tell": 2}}, "r²SCAN against r²SCAN+rVV10": {"on_each_member's_sign": {"agree": 7, "disagree": 0}, "on_each_pair's_order": {"agree": 20, "disagree": 0, "too_close_to_tell": 1}, "mean_difference": -1.01, "mean_absolute_difference_as_percent_of_the_mean_size": 6.4, "mean_absolute_difference_in_changes_between_members_as_percent_of_their_mean_size": 8.7}, "PBEsol against r²SCAN+rVV10": {"on_each_member's_sign": {"agree": 7, "disagree": 0}, "on_each_pair's_order": {"agree": 20, "disagree": 0, "too_close_to_tell": 1}, "mean_difference": 2.04, "mean_absolute_difference_as_percent_of_the_mean_size": 12.8, "mean_absolute_difference_in_changes_between_members_as_percent_of_their_mean_size": 29.1}, "LDA against r²SCAN+rVV10": {"on_each_member's_sign": {"agree": 7, "disagree": 0}, "on_each_pair's_order": {"agree": 19, "disagree": 0, "too_close_to_tell": 2}, "mean_difference": 3.29, "mean_absolute_difference_as_percent_of_the_mean_size": 20.7, "mean_absolute_difference_in_changes_between_members_as_percent_of_their_mean_size": 36.5}, "HSE06 against r²SCAN+rVV10": {"on_each_member's_sign": {"agree": 7, "disagree": 0}, "on_each_pair's_order": {"agree": 20, "disagree": 0, "too_close_to_tell": 1}, "mean_difference": 0.386, "mean_absolute_difference_as_percent_of_the_mean_size": 2.4, "mean_absolute_difference_in_changes_between_members_as_percent_of_their_mean_size": 13.0}}}, {"quantity": "the wurtzite phase's C33, in GPa", "methods_and_checks": ["DFT, for one domain at 0 K, from structures that the learned potential PET-MAD proposed. Each functional has its own relaxations. Against measurements, the stiffness of stress-free cells in r²SCAN+rVV10 had errors of −16 to +14% (19 values) in AlN and its alloys."], "members": [{"member": "B", "r²SCAN+rVV10": 244.0, "r²SCAN": 248.0, "PBEsol": 220.0, "LDA": 224.0, "HSE06": 244.0}, {"member": "Y", "r²SCAN+rVV10": 224.0, "r²SCAN": 225.0, "PBEsol": 201.0, "LDA": 208.0, "HSE06": 221.0}, {"member": "La", "r²SCAN+rVV10": 234.0, "r²SCAN": 233.0, "PBEsol": 211.0, "LDA": 221.0, "HSE06": 230.0}, {"member": "Lu", "r²SCAN+rVV10": 222.0, "r²SCAN": 224.0, "PBEsol": 199.0, "LDA": 204.0, "HSE06": 220.0}, {"member": "Gd", "r²SCAN+rVV10": 229.0, "r²SCAN": 229.0, "PBEsol": 206.0, "LDA": 213.0, "HSE06": 226.0}, {"member": "In", "r²SCAN+rVV10": 251.0, "r²SCAN": 252.0, "PBEsol": 230.0, "LDA": 238.0, "HSE06": 250.0}, {"member": "Ga", "r²SCAN+rVV10": 255.0, "r²SCAN": 257.0, "PBEsol": 233.0, "LDA": 240.0, "HSE06": 254.0}], "agreement": {"margin": 1.5, "all methods": {"on_each_member's_sign": {"agree": 7, "disagree": 0}, "on_each_pair's_order": {"agree": 20, "disagree": 0, "too_close_to_tell": 1}}, "r²SCAN against r²SCAN+rVV10": {"on_each_member's_sign": {"agree": 7, "disagree": 0}, "on_each_pair's_order": {"agree": 20, "disagree": 0, "too_close_to_tell": 1}, "mean_difference": 1.29, "mean_absolute_difference_as_percent_of_the_mean_size": 0.7, "mean_absolute_difference_in_changes_between_members_as_percent_of_their_mean_size": 11.9}, "PBEsol against r²SCAN+rVV10": {"on_each_member's_sign": {"agree": 7, "disagree": 0}, "on_each_pair's_order": {"agree": 21, "disagree": 0}, "mean_difference": -22.7, "mean_absolute_difference_as_percent_of_the_mean_size": 9.6, "mean_absolute_difference_in_changes_between_members_as_percent_of_their_mean_size": 6.5}, "LDA against r²SCAN+rVV10": {"on_each_member's_sign": {"agree": 7, "disagree": 0}, "on_each_pair's_order": {"agree": 21, "disagree": 0}, "mean_difference": -15.9, "mean_absolute_difference_as_percent_of_the_mean_size": 6.7, "mean_absolute_difference_in_changes_between_members_as_percent_of_their_mean_size": 19.0}, "HSE06 against r²SCAN+rVV10": {"on_each_member's_sign": {"agree": 7, "disagree": 0}, "on_each_pair's_order": {"agree": 20, "disagree": 0, "too_close_to_tell": 1}, "mean_difference": -2.0, "mean_absolute_difference_as_percent_of_the_mean_size": 0.8, "mean_absolute_difference_in_changes_between_members_as_percent_of_their_mean_size": 10.7}}}]}